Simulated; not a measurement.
{"formula": "VMo2Si", "space_group": "P4_2/mmc", "property": "electric field gradients and quadrupole couplings", "method": {"name": "r²SCAN", "program": "dft", "known_error": "In our tests on 74 crystals, 83 quadrupole couplings of various elements lay typically 10% from the measured ones, and within 25% four times in five, though small ones can be far off."}, "notes": ["The gradients are for atoms at rest. Vzz is the tensor's principal value of largest size. A coupling is the size of eQVzz/h, for the isotope's tabulated quadrupole moment Q (Stone, IAEA, INDC(NDS)-0833, 2021)."], "caution": "Some of these results are doubtful; see the notes after them.", "structure": {"cell": {"a": 4.858, "c": 4.747}, "sites": [["V", "2e", 0, 0, 0.25], ["Mo", "4k", 0.2487, 0.5, 0.5], ["Si", "2c", 0, 0.5, 0]], "relaxed_in": "r²SCAN", "starting_structure": "a calculated one from the Open Quantum Materials Database"}, "values": {"sites": {"V": {"Vzz_1e21_V_per_m2": 1.29, "asymmetry": 0.0, "Vzz_axis": "along c (towards a neighbouring V)", "isotope": "51V", "quadrupole_coupling_size_MHz": 1.62, "highest_NQR_line_MHz": 0.347}, "Mo": {"Vzz_1e21_V_per_m2": 6.7, "asymmetry": 0.37, "isotope": "95Mo", "quadrupole_coupling_size_MHz": 3.56, "highest_NQR_line_MHz": 1.04}, "Si": {"Vzz_1e21_V_per_m2": -0.82, "asymmetry": 0.39}}}, "ground_state": {"method": "r²SCAN", "program": "dft", "energy_above_hull_meV_per_atom": 30, "magnetic_order": "none"}, "notes_on_the_results": {"notes": ["By Löwdin's projections, V's d orbitals hold 4.00 electrons, and dxy + dx²−y² − (dxz + dyz)/2 − dz² is −0.16, with z along the axis of Vzz. These counts move charge from anions to cations, so they compare only between sites with like neighbours, and to about 0.03 electron. A positive imbalance makes Vzz more positive, but uneven p orbitals, which aren't counted, often outweigh it.", "At Mo and Si, a coarser mesh of k-points may change the gradient by up to a quarter, or by 0.04 × 10²¹ V/m² where it is small.", "The remaining notes are on the crystal's structure and ground state.", "The crystal lies 30 meV per atom above another structure of this formula, one from OQMD in space group Ama2."]}, "run_times": {"this_property": ["r²SCAN single point with electric field gradients (8 atoms, 3,528 k-points): 9 s on 16 vCPUs (Intel Xeon).", "r²SCAN single point with electric field gradients (8 atoms, 1,694 k-points): 28 s on 4 vCPUs (Intel Xeon).", "r²SCAN single point (8 atoms, 768 k-points): 35 s on 4 vCPUs (Intel Xeon).", "Together these used 6.6 vCPU-minutes."]}}